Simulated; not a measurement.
{"formula": "C9H15NO7", "space_group": "Cc", "property": "orbital make-up of the electronic states", "method": {"name": "r²SCAN+rVV10, with Löwdin's projections of the states", "program": "our DFT code", "known_error": "In our tests on 61 crystals, our DFT code and VASP agreed within 0.05 eV on a centre and 1 point on a share nine times in ten, but another choice of orbitals often changes a share by 10 to 60% of itself, and typically moves a centre by 0.1 eV, or by 0.3 for an early metal's d and 0.7 for a metal's p."}, "notes": ["Our DFT code projects the states on free atoms' orbitals, made orthogonal by Löwdin's method, and our own script averages over energy, so counts and shares are approximate.", "A shell's centre is the mean energy of the middle 80% of its filled states, over all its element's atoms, and its marks are the means around their 10% and 90% points. Its count includes its share of the bonds, so a formally empty shell has one too.", "What a shell has below the lowest energy that is counted, as in the 2s bands of N, O and F, is left out, so its count can be short.", "Energies are from the valence-band top, and states are counted down to −12 eV. A shell may have gaps between its marks, so its centre is a mean and needn't be a level. Weight in a distant band can pull a mark far out, and the centre too.", "The shares of the highest filled and the lowest empty state are means over any states that are degenerate with them. Those within 0.3 eV can differ, since a flatter band nearby can outweigh that state.", "The rest of the states lies in shells that aren't named, such as most elements' outer s, or in no orbital, as between the atoms.", "The remaining notes are on the crystal's structure and ground state.", "The gap in r²SCAN+rVV10 is typically 20 to 30% too narrow, by our tests."], "structure": {"cell": {"a": 4.939, "b": 18.058, "c": 11.723, "beta": 93.11}, "sites": [["C", "4a", 0, 0.0685, 0], ["C", "4a", 0.0083, 0.1987, 0.6079], ["C", "4a", 0.0767, 0.1236, 0.0924], ["C", "4a", 0.2289, 0.0835, 0.1918], ["C", "4a", 0.2505, 0.1861, 0.0505], ["C", "4a", 0.2977, 0.1363, 0.2906], ["C", "4a", 0.3131, 0.2426, 0.1449], ["C", "4a", 0.4469, 0.2064, 0.2528], ["C", "4a", 0.4818, 0.0996, 0.3822], ["H", "4a", 0.0761, 0.4707, 0.2646], ["H", "4a", 0.1089, 0.0374, 0.2222], ["H", "4a", 0.1105, 0.1532, 0.3296], ["H", "4a", 0.1557, 0.3087, 0.7358], ["H", "4a", 0.1267, 0.27, 0.1688], ["H", "4a", 0.1512, 0.2135, 0.9765], ["H", "4a", 0.2343, 0.4, 0.1966], ["H", "4a", 0.2528, 0.4898, 0.9594], ["H", "4a", 0.3061, 0.1774, 0.5087], ["H", "4a", 0.3576, 0.1122, 0.8611], ["H", "4a", 0.4169, 0.0616, 0.1596], ["H", "4a", 0.3856, 0.3546, 0.6218], ["H", "4a", 0.4412, 0.1632, 0.0232], ["H", "4a", 0.3919, 0.088, 0.6745], ["H", "4a", 0.4569, 0.2469, 0.322], ["O", "4a", 0.0194, 0.3675, 0.3238], ["O", "4a", 0.0244, 0.1366, 0.6524], ["O", "4a", 0.1069, 0.0646, 0.9078], ["O", "4a", 0.1342, 0.4525, 0.8532], ["O", "4a", 0.1691, 0.2208, 0.5308], ["O", "4a", 0.3076, 0.4768, 0.5283], ["O", "4a", 0.4896, 0.1241, 0.4833], ["N", "4a", 0.0549, 0.417, 0.2328]], "relaxed_in": "r²SCAN+rVV10", "starting_structure": "a measured one from the Crystallography Open Database"}, "values": {"filled_shells": {"C 2p": {"electrons_per_atom": 2.6, "centre_eV": -4.42, "lower_mark_eV": -8.8, "upper_mark_eV": -1.5}, "H 1s": {"electrons_per_atom": 0.6, "centre_eV": -5.18, "lower_mark_eV": -9.6, "upper_mark_eV": -1.7}, "O 2p": {"electrons_per_atom": 4.7, "centre_eV": -3.17, "lower_mark_eV": -7.7, "upper_mark_eV": -0.4}, "N 2p": {"electrons_per_atom": 3.6, "centre_eV": -7.45, "lower_mark_eV": -8.8, "upper_mark_eV": -3.6}}, "shares_within_0.3_eV_of_the_valence_band_top_percent": {"O 2p": 73, "C 2p": 21, "H 1s": 2, "N 2p": 1, "the rest": 3}, "shares_within_0.3_eV_of_the_conduction_band_bottom_percent": {"C 2p": 54, "O 2p": 33, "H 1s": 3, "the rest": 9}, "shares_of_the_highest_filled_state_percent": {"O 2p": 68, "C 2p": 26, "H 1s": 2, "N 2p": 1, "the rest": 3}, "shares_of_the_lowest_empty_state_percent": {"C 2p": 54, "O 2p": 32, "H 1s": 3, "N 2p": 1, "the rest": 11}}, "ground_state": {"method": "r²SCAN+rVV10", "program": "our DFT code", "energy_above_hull_meV_per_atom": 170, "magnetic_order": "none"}, "run_times": {"this_property": ["Our DFT code, r²SCAN+rVV10 single point with density of states (64 atoms, 108 k-points, 720-point k-mesh for the density of states): 8.5 min on 16 vCPUs (Intel Xeon)."]}}